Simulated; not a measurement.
{"formula": "UBrClF", "space_group": "R3m", "property": "refractive index and optical absorption", "method": {"name": "r²SCAN+rVV10 by independent particles, moved to HSE06's gap, without excitons, local fields, phonons or spin–orbit coupling", "program": "dft", "known_error": "We have no test on magnets, and in our tests on 54 other crystals with direct gaps over 1.2 eV, it missed the refractive index measured below the gap by 3% on average."}, "notes": ["Spin–orbit coupling, which is left out, splits a partly filled f shell, and may change the gap and this spectrum markedly.", "The onsets share the error of HSE06's gap. We have no test on such magnets, and in our tests on four magnetic dioxides of actinides HSE06 missed the measured gap by 0.3 eV on average.", "The remaining notes are on the crystal's structure and ground state.", "A partly filled 5f shell has several states in r²SCAN, and a calculation can end in one that is up to 0.1 eV per atom above the lowest, with another gap and another ranking of the magnetic orders.", "The ground state's moments on uranium are the spins alone, without the orbital moments that spin–orbit coupling brings. The real moments on uranium, and their order, may be quite different, or they may vanish.", "r²SCAN puts the filled 5f levels of uranium too high and the empty ones too low, so the real gap may be much wider than r²SCAN's, as it was by 1.5 to 2 eV in our tests of three dioxides.", "With spin–orbit coupling a gap in r²SCAN+rVV10 is usually too narrow, so it needn't be nearer the real one than the gap without.", "r²SCAN+rVV10 can choose the wrong magnetic order, or give one to a crystal that really has none."], "caution": "Some of these results are doubtful; see the notes after them.", "values": {"refractive_index_at_long_wavelengths": 1.89, "electronic_permittivity": 3.58, "refractive_index_at_589_nm": 1.96, "refractive_index_at_589_nm_by_polarisation": {"across c": 1.99, "along c": 1.9}, "birefringence_at_long_wavelengths": 0.062, "birefringence_at_589_nm": 0.098, "abbe_number": null, "onset_of_direct_absorption_at_1_per_μm_eV": 2.81, "onset_above_band_gap_eV": 0.09, "onset_of_direct_absorption_at_10_per_μm_eV": 3.01, "direct_absorption_at_589_nm_per_μm": 0, "efficiency_of_an_ideal_solar_cell_0.5_μm_thick_by_direct_absorption_percent": 6.3}, "structure": {"cell": {"a": 4.16, "c": 19.879}, "sites": [["U", "3a", 0, 0, 0], ["Br", "3a", 0, 0, 0.432], ["Cl", "3a", 0, 0, 0.2464], ["F", "3a", 0, 0, 0.6659]], "relaxed_in": "r²SCAN+rVV10", "starting_structure": "a calculated one from the Alexandria database"}, "ground_state": {"method": "r²SCAN+rVV10", "program": "dft", "energy_above_hull_meV_per_atom": 19, "magnetic_order": "antiferromagnetic"}, "notes_on_the_results": {"notes": ["Every transition is moved up by 1.32 eV, which makes the least direct gap 2.73 eV, as in HSE06. That is also its band gap.", "The transition across r²SCAN+rVV10's least direct gap is weak: its Kane energy 2|p|²/m is 0.02 eV, as a mean over polarisations (0.03 across c and 0.00 along c). No transition at that point up to 3.0 eV higher has a mean Kane energy of 1 eV.", "The polarisations' onsets lie close together: their spread, from where one reaches 1 per μm to where all do, is 0.08 eV.", "Up to 10 eV, the mean ε₂, smoothed by 0.1 eV, has 6 peaks, of which the lowest in energy and the most prominent are 1.3 at 3.1 eV, 0.80 at 3.9 eV, 2.2 at 7.4 eV and 6.9 at 9.4 eV.", "The mean index rises by 0.0772 from 656 to 486 nm, for an Abbe number of 12.4, which doesn't count, since the crystal absorbs at or near those wavelengths.", "Sunlight (AM1.5G) offers 3.7 mA/cm² above the band gap of 2.73 eV, of which a film 500 nm thick on a mirror, with no reflection at its front, absorbs 2.8. With only the radiative loss of a perfect absorber with that gap, a film's efficiency would be 6.3%.", "In a magnet one shift for all transitions is crude, and those within an ion's own shell, which colour many such crystals, are missing. Its magnetic order, with its orbitals, has less symmetry than the given structure, and so adds to any difference between polarisations. Domains, or warmth, would average that part out. Local fields would lower the index and the absorption most for light polarised perpendicular to its layers. In our tests on four layered semiconductors, that index less the one within the layers was 0.2 to 0.6 too high, so a large birefringence may be half the real one, and a small one many times too small or of the wrong sign. With uranium, spin–orbit coupling could lower the edge by anything from almost nothing to about 1.2 eV, and no value from this spectrum is corrected for that. If p, d or f levels of uranium form a band edge, spin–orbit coupling mixes them, which can brighten a weak or forbidden transition, though not one that parity forbids. r²SCAN+rVV10 misplaces the f levels of uranium, so the transitions from or to them are unreliable.", "The order of its spins splits polarisations that the given structure makes alike, so the spread of the onsets is unsure, and the birefringence may owe something to that order."]}, "run_times": {"this_property": ["HSE06 single point with band energies, 2 runs (16 atoms, 20 k-points, bands at 8 k-points, spin-polarised): 10 to 35 min each on 16 vCPUs.", "PBEsol+U single point, with its SCF unconverged (16 atoms, 8 k-points, spin-polarised): 6.2 min on 4 vCPUs (Intel Xeon).", "PBEsol+U single point, 2 runs (16 atoms, 8 k-points, spin-polarised): 24 s to 6.4 min each on 4 vCPUs (Intel Xeon).", "PBEsol+U search for the lowest filling of the orbitals (16 atoms, 8 k-points, spin-polarised, light settings): 6.9 min on 4 vCPUs (Intel Xeon).", "r²SCAN+rVV10 single point with independent-particle optics, 2 runs (16 atoms, 128 k-points, spin-polarised): 17 min (1 k-point for the optics, 72 empty bands) and 44 min (121 empty bands, k·p interpolation between the k-points) on 16 vCPUs (Intel Xeon).", "Together these used 30 vCPU-hours."]}}